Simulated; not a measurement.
{"formula": "Y4GeTe4", "space_group": "C2/m", "property": "point defect", "of": {"defect": "I on Te's site", "site": ["Te", "4i", 0.3987, 0, 0.5952]}, "method": {"name": "HSE06 supercell at one k-point, with the atoms held where r²SCAN+rVV10 left them after a search in PBEsol, and corrected for its size", "program": "VASP 6.6.1, with our DFT code for the band gap and the permittivities, and pydefect 0.10.1 for the correction", "known_error": "Twenty donors' levels were 0.13 eV from measured ones on average, but the eight deeper than 0.1 eV were 0.3 off and the worst 1.2; those tests had no host whose gap r²SCAN closes."}, "notes": ["A shallow level's depth isn't the hybrid's own, since the model takes its mass and permittivity from the study in r²SCAN."], "caution": "Some of these results are doubtful; see the notes after them.", "structure": {"cell": {"a": 14.326, "b": 4.29, "c": 10.53, "beta": 120.02}, "sites": [["Y", "4i", 0.1922, 0, 0.2917], ["Y", "4i", 0.4102, 0, 0.0944], ["Ge", "2a", 0, 0, 0], ["Te", "4i", 0.1945, 0, 0.7979], ["Te", "4i", 0.3987, 0, 0.5952]], "relaxed_in": "r²SCAN+rVV10", "starting_structure": "a guess, made by putting other elements into another crystal's structure, and relaxing or resizing it with learned potentials"}, "values": {"host_band_gap_eV": 0.17, "stable_charges": [1, 0], "transition_levels": [{"charges": "+1/0", "above_valence_band_eV": 0.17, "below_conduction_band_eV": 0.0, "kind": "shallow donor"}]}, "ground_state": {"method": "r²SCAN+rVV10", "program": "our DFT code", "energy_above_hull_meV_per_atom": 0, "magnetic_order": "none"}, "notes_on_the_results": {"notes": ["Charges from +1 to −1 were calculated, in a supercell of 54 atoms whose images lie 11.3 Å apart. There, at one mean-value k-point, away from Γ, VASP relaxed eleven defect structures with PBEsol, and then, with r²SCAN+rVV10, the best at each charge that the defect held. A relaxation stops, often at its first step in the second functional, once it is predicted to gain under 4 meV more in the first or 8 meV in the second, and that gain is counted. One that runs out of steps may have up to 50 meV left. The size correction (after Kumagai and Oba) uses a static permittivity of 17 to 24 by axis, from our DFT code's perturbation theory with r²SCAN. That functional gives this crystal next to no gap, so the permittivity is a rough one, from a coarse k-mesh that avoids the points of high symmetry. Of two sites it is on the one that is lowest at a charge of +1, by 0.28 eV in PBEsol. Its other charges were started only there, and on another site its levels may differ.", "VASP then ran HSE06 on two of the defect's structures and on the perfect cell, with the atoms held. Those are the states that were stable in r²SCAN or might become so, and the hybrid hasn't tested any other charge. The valence-band top is the perfect cell's highest level, moved by r²SCAN's step from its k-point to the true top, and the gap of 0.2 eV is HSE06's by our DFT code. Spin–orbit coupling is left out, and may narrow that gap by up to a few tenths of an eV.", "As the Fermi level rises through the gap, the defect's charge goes from +1 to 0. (+1/0) is shallow: no deeper state of its electron was found, and a hydrogen-like model with a calculated band mass of 0.25 free-electron masses binds it by under 0.01 eV. No negative state was found to be stable in the gap.", "Counting from the valence-band top, the study from r²SCAN+rVV10's energies, in the same gap, has (+1/0) shallow, under 0.01 eV from the conduction-band bottom by a hydrogen-like model.", "At a charge of +1, it has 4 Y at 3.16 to 3.22 Å, where Te had 4 Y at 3.04 to 3.08 Å.", "In HSE06 some of the charge is in a band at a charge of 0, so that state is left out.", "At a charge of −1 the extra electrons spread widely from each of the search's usual starting structures that settled in PBEsol, whose conduction band lies too low. So four distorted starting structures were relaxed again at a k-point where that band lies 0.29 eV higher. None gave a settled structure with those electrons localised in the gap. A DX centre isn't ruled out.", "These further numbers aren't settled. A state at a charge of 0 isn't counted, since some of the charge is in a band. If it is counted, then by HSE06's own states, at +1 and 0, (+1/0) lies 0.06 eV inside the conduction band. The energy of so spread an electron depends on the cell. At its one k-point, the perfect crystal's lowest empty level lies 0.25 eV above the conduction-band bottom, and the electron gains up to 0.08 eV by exchange with itself.", "With so narrow a gap in r²SCAN the bands are far from parabolic, so the band mass is rough, and so is a shallow level's depth. Only the nearest neighbours are listed, so longer bonds may be left out.", "In r²SCAN+rVV10 the crystal's bands meet or nearly do, so its step to the valence-band top is rough.", "The remaining notes are on the crystal's structure and ground state.", "The ground state's bands, in r²SCAN+rVV10, touch or overlap only slightly, and that functional can close a real gap."]}, "run_times": {"this_property": ["Our DFT code, r²SCAN single point (9 atoms, 36 k-points): 16 s on 4 vCPUs (Intel Xeon).", "Our DFT code, r²SCAN single point (9 atoms, 300 k-points): 16 s on 16 vCPUs (Intel Xeon).", "Our DFT code, r²SCAN single point with band energies, 2 runs (9 atoms, 180 k-points): 9 s (bands at 27 k-points) and 21 s (bands at 233 k-points) on 16 vCPUs.", "Our DFT code, r²SCAN single point with band energies (9 atoms, 81 k-points, bands at 4 k-points): 22 s on 4 vCPUs (Intel Xeon).", "Our DFT code, HSE06 single point with band energies, 2 runs (9 atoms, 81 k-points, bands at 5 k-points): 3.5 to 4.8 min each on 16 vCPUs.", "Our DFT code, r²SCAN DFPT permittivity and Born charges with their ground state (9 atoms, 30 k-points): 2.5 min on 16 vCPUs (Intel Xeon).", "Our DFT code, r²SCAN DFPT Γ-point phonons with their ground state (9 atoms, 30 k-points): 4.7 min on 16 vCPUs (AMD EPYC).", "pydefect, finite-size charge corrections, 11 runs: 2 to 3 s each on 4 vCPUs, summing to 27 s.", "Its runs, timed or not, include those on the perfect crystal, and the semilocal search for the defect's structures."]}}